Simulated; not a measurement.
{"formula": "MgFe2B4", "space_group": "Immm", "property": "relaxed structure and formation energy", "method": {"name": "r²SCAN", "program": "dft", "known_error": "On magnetic metals in our tests, it missed measured formation enthalpies by 0.08 eV per atom and volumes by 2% on average. Its competing phases and elements may have used any of our builds. Put on one zero, their energies agreed within 0.13 meV per atom in nine of ten, but about one magnetic run in fifty ended in another state."}, "notes": ["A learned potential took the relaxation's first steps, and DFT finished it. No distortion of lower symmetry was looked for, except any that an order of spins or orbitals brings, so the crystal may be unstable against one.", "The hull is built from a list of measured and predicted phases of these elements, in the same method. Most of those were relaxed by a learned potential and then loosely by DFT, which in a few left the potential's cell as it was.", "In our tests the cohesive energies of 22 transition metals missed by 0.4 eV per atom on average, and a compound carries its elements' errors in proportion.", "The states at the Fermi level are averaged over about 0.1 eV.", "A label such as B1 counts that element's sites, in the structure's order.", "The formation energy is relative to hcp Mg, ferromagnetic bcc Fe and α-rhombohedral B.", "Our list of phases has no other structure of this formula, so none was compared.", "r²SCAN puts the magnetic metals Cr, Fe and Co too low in energy beside many of their compounds, so one that has been made can seem unstable, most of all where that element is among its competing phases. In our tests, the formation energies of CoSb, Co₂P, Zr₂Co, HfCo₂, FeGe, FeSi and Cr₃Si lay about 0.1 to 0.2 eV per atom above measured ones, but those of Pt's alloys with Cr or Fe (CrPt₃, FePt, FePt₃ and Fe₃Pt) lay about as far below.", "r²SCAN can give a metal moments that are too large, or that the real one lacks, and can choose the wrong order."], "values": {"formation_energy_eV_per_atom": -0.156, "energy_above_hull_meV_per_atom": 74, "cohesive_energy_eV_per_atom": 5.27, "band_gap_eV": 0.0, "states_at_fermi_level_per_eV_per_atom": 0.25, "unenhanced_sommerfeld_coefficient_mJ_per_K2_per_mol_of_atoms": 0.59, "density_g_per_cm3": 5.01, "volume_Å3_per_atom": 8.48, "magnetic_order": "antiferromagnetic", "kind_of_order_is_decided_in_this_method": true, "net_moment_μB_per_formula_unit": 0.0, "dimensions_of_bonding": 3, "is_polar": false, "nearest_neighbours_Å": {"B–B": 1.75, "Fe–B": 2.11, "Mg–B": 2.35}, "neighbours": {"Mg": "12 B (8 at 2.35 and 4 at 2.40 Å)", "Fe": "7 B (1 at 2.11, 2 at 2.17 and 4 at 2.24 Å) and 4 Fe at 2.64 Å", "B1": "3 B (2 at 1.75 and 1 at 1.84 Å), 2 Fe at 2.17 Å and 4 Mg at 2.35 Å", "B2": "2 B at 1.75 Å (117° apart), 5 Fe (1 at 2.11 and 4 at 2.24 Å) and 2 Mg at 2.40 Å"}, "shortest_distances_of_other_pairs_Å": {"Mg–Fe": 2.85, "Mg–Mg": 2.99}, "lowest_mixture_of_other_formulas": [{"formula": "FeB", "space_group": "Cmcm", "share_of_atoms": 0.571, "formation_energy_eV_per_atom": -0.265, "structure_is_from": "the Materials Project"}, {"formula": "MgB2", "space_group": "P6/mmm", "share_of_atoms": 0.429, "formation_energy_eV_per_atom": -0.182, "structure_is_from": "the Materials Project"}], "energy_above_that_mixture_meV_per_atom": 74}, "structure": {"cell": {"a": 2.993, "b": 3.115, "c": 12.739}, "sites": [["Mg", "2a", 0, 0, 0], ["Fe", "4j", 0.5, 0, 0.1904], ["B", "4i", 0, 0, 0.4277], ["B", "4j", 0.5, 0, 0.3563]], "relaxed_in": "r²SCAN", "before_relaxation": {"source": "a calculated one from the Alexandria database", "space_group": "Immm", "cell": {"a": 2.986, "b": 3.123, "c": 12.721}, "sites": [["Mg", "2a", 0, 0, 0], ["Fe", "4j", 0.5, 0, 0.1882], ["B", "4i", 0, 0, 0.4277], ["B", "4j", 0.5, 0, 0.3535]]}}, "notes_on_the_results": {"notes": ["It has no gap, as the valence and conduction bands overlap, by at least 0.65 eV."]}, "run_times": {"relaxation_and_ground_state": ["The learned potential PET-OMat, first guess at the structure, which DFT may not use (7 atoms): 12 s on 4 vCPUs (AMD EPYC).", "r²SCAN single point, 8 runs (7 atoms): from 7 s (800 k-points, spin-polarised, light settings) to 21 s (675 k-points, spin-polarised, light settings) on 4 vCPUs, summing to 1.8 min.", "r²SCAN single point, 16 runs (spin-polarised): from 5 s (14 atoms, 400 k-points, light settings) to 27 s (28 atoms, 400 k-points, light settings) on 16 vCPUs, summing to 2.8 min.", "r²SCAN relaxation, 6 runs: from 10 s (7 atoms, 675 k-points, 8 steps) to 28 s (28 atoms, 180 k-points, spin-polarised, 7 steps) on 16 vCPUs, summing to 1.7 min.", "r²SCAN single point with band energies, 5 runs (14 atoms, 768 k-points, spin-polarised): from 16 s (bands at 10 k-points) to 37 s (bands at 32 k-points) on 16 vCPUs, summing to 2.2 min.", "Together these used 1.9 vCPU-hours."]}}